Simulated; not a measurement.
{"formula": "BaCrO3", "space_group": "P6_3/mmc", "property": "magnetocrystalline anisotropy and orbital moments", "method": {"name": "r²SCAN with spin–orbit coupling, by second variation with a local stand-in for r²SCAN's exchange–correlation kernel in the spins' response", "program": "dft", "known_error": "On 20 ferromagnetic metals in our tests, given their measured structures and orders, it had the measured easy direction for 15 and the anisotropy constant within a factor of two for 10, but another order can reverse its sign."}, "notes": ["These values belong to the calculated collinear order, which may well not be the real one, and another order would have others.", "The finest k-mesh has 1,176 points, with 205 empty bands and a smearing of 0.1 eV.", "In the calculated order, spins are parallel out to 2.64 Å, and opposed in all of the Cr1–Cr2 pairs at 3.87 Å and in none of the Cr2–Cr2 pairs at 5.31 Å. An element's sites are numbered as they come in the structure. The real crystal's pattern can be another.", "The remaining notes are on the crystal's structure and ground state.", "r²SCAN+U can choose the wrong magnetic order, or give one to a crystal that really has none."], "caution": "The crystal's structure or ground state is in some doubt; see the notes after the results.", "structure": {"cell": {"a": 5.641, "c": 13.68}, "sites": [["Ba", "2b", 0, 0, 0.25], ["Ba", "4f", "1/3", "2/3", 0.0931], ["Cr", "2a", 0, 0, 0], ["Cr", "4f", "1/3", "2/3", 0.6534], ["O", "6h", 0.5213, 0.0426, 0.25], ["O", "12k", 0.1709, 0.3418, 0.5822]], "relaxed_in": "r²SCAN+U (U = 1 eV on Cr)", "starting_structure": "a calculated one from the Materials Project"}, "values": {"anisotropy_constant_MJ_per_m3": null}, "ground_state": {"method": "r²SCAN+U", "program": "dft", "energy_above_hull_meV_per_atom": 65, "magnetic_order": "ferrimagnetic", "kind_of_order_is_decided_in_this_method": false}, "notes_on_the_results": {"notes": ["None of the figures below is given as a value, since it is an oxide or a halide that comes out as a metal, which is often false and then spoils the anisotropy.", "Spin–orbit coupling is added to the collinear state by second variation. In r²SCAN the spin moments within atomic spheres are Cr1 2.31, Cr2 −1.31, O1 0.05, O2 0.04 μB. This calculation leaves out the U, so its moments and gap differ from the ground state's.", "The easy axis comes out as c. Spins at right angles to it, along a, cost 0.0015 meV per magnetic atom more, so K = 0.0038 MJ/m³, to within about 0.0053 from the k-points and their smearing.", "Orbital moments within atomic spheres, in second variation, with the spins along c and then along a, and positive where parallel to the atom's spin: Cr1 −0.027 and −0.026; Cr2 −0.029 and −0.027 μB.", "The remaining notes are on the crystal's structure and ground state.", "The Cr ions lie on a symmetry axis and, by a rough count from the net moment, may have their d level partly filled, and no run started from a Jahn–Teller distortion that alternates from ion to ion. So r²SCAN+U could have missed a gap that needs such a distortion, or an order of the orbitals or charges.", "The crystal comes out as a metal with its U, which suits insulators: a U favours moments, and an order of charges or orbitals that would open a gap can be missed."]}, "run_times": {"this_property": ["r²SCAN single point with force-theorem magnetic anisotropy, 2 runs (30 atoms, 147 k-points, spin-polarised): 64 s and 6.0 min (1,176-point k-mesh for the non-self-consistent bands) on 16 vCPUs (AMD EPYC).", "pymatgen, Ewald sums of magnetic dipoles: 1 s on 4 vCPUs (Intel Xeon).", "Together these used 1.9 vCPU-hours."]}}